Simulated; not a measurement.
{"formula": "SrPu(BO3)2", "space_group": "R-3", "property": "magnetic ordering temperature, exchange couplings and magnons", "method": {"name": "r²SCAN+U (U = 1 eV on Pu) fit to collinear orders' energies, with a classical Monte Carlo", "program": "The DFT code and UppASD 6.0.2", "known_error": "Our tests had too few crystals with such spins to give its error."}, "notes": ["These values belong to the calculated collinear order, which may well not be the real one, and another order would have others.", "The couplings are from the energies of collinear orders, with the relaxed crystal held. 14 runs were made, in cells of up to 40 atoms. The k-meshes have 24 to 49 points.", "The Curie–Weiss temperature is much rougher than an ordering temperature, and can have the wrong sign where couplings compete.", "With the same couplings, quantum spins S would have mean-field and Curie–Weiss temperatures (S + 1)/S times as large as these classical ones.", "With a U the couplings and magnons may still be too strong. Classical spins order too low, which can hide that in the temperature.", "The remaining notes are on the crystal's structure and ground state.", "r²SCAN+U can choose the wrong magnetic order, or give one to a crystal that really has none."], "caution": "Some of these results are doubtful; see the notes after them.", "values": {"curie_temperature_K": null}, "structure": {"cell": {"a": 5.09, "c": 17.736}, "sites": [["Sr", "3a", 0, 0, 0], ["Pu", "3b", 0, 0, 0.5], ["B", "6c", 0, 0, 0.2441], ["O", "18f", 0.0315, 0.2849, 0.2445]], "relaxed_in": "r²SCAN+U (U = 1 eV on Pu)", "starting_structure": "a calculated one from the Alexandria database"}, "ground_state": {"method": "r²SCAN+U", "program": "dft", "energy_above_hull_meV_per_atom": 51, "magnetic_order": "ferromagnetic", "kind_of_order_is_decided_in_this_method": false}, "notes_on_the_results": {"notes": ["Because of the f moments of Pu, none of the figures below is given as a value.", "They are fitted to E = −Σ J e·e over pairs of unit vectors, so a positive J favours parallel spins. There are 4 couplings, out to 8.8 Å, which take in those of longer bonds. The fit misses the energies by 0.00 meV per spin, where those energies span 1.4 meV per spin. The spins are Pu 4.0 μB, by the orders' net moments. Spin–orbit coupling is left out, and the functional describes the f moments of Pu badly, so what follows may be far from the truth.", "The chief couplings in meV, each with the first atom's number of such neighbours: Pu–Pu +0.35 (6 at 5.09 Å), 0.00 (6 at 6.60 Å), 0.00 (6 at 8.34 Å), 0.00 (6 at 8.82 Å).", "All of one atom's couplings add up to: Pu +2.16 meV.", "In the model this order is stable against every small turn, so no spiral, canting or other order lies lower.", "In a classical Monte Carlo (UppASD) it orders at 4.9 K, against 8.4 K in mean field. The Curie–Weiss temperature is +8.4 K for these classical spins.", "Magnons, by UppASD's linear spin-wave theory without anisotropy: their band is 1.6 meV wide, and the stiffness D of ħω = Dq² is 2.3 meV Å², the geometric mean of three principal values that run from 0.25 to 7.1. That is an exchange stiffness A of 0.03 pJ/m.", "The remaining notes are on the crystal's structure and ground state.", "The ground state's moments on plutonium are the spins alone, without the orbital moments that spin–orbit coupling brings. The real moments on plutonium, and their order, may be quite different, or they may vanish.", "The magnetic order is undecided, since the lowest states are too close to rank with confidence."]}, "run_times": {"this_property": ["r²SCAN+U single point, 12 runs (spin-polarised): from 14 s (20 atoms, 45 k-points) to 2.2 min (40 atoms, 24 k-points) on 16 vCPUs (Intel Xeon), summing to 12 min.", "r²SCAN+U single point, 2 runs (20 atoms, 49 k-points, spin-polarised): 38 to 47 s each on 4 vCPUs (Intel Xeon).", "UppASD, classical Heisenberg Monte Carlo temperature scan with the model's ground state and spin waves (1 spin and 12 couplings per cell, supercells of some thousands of spins): 33 s on 16 vCPUs (AMD EPYC).", "Together these used 3.6 vCPU-hours."]}}